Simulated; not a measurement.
{"formula": "TlMn3Br8", "space_group": "R-3m", "property": "orbital make-up of the electronic states", "method": {"name": "r²SCAN+U+rVV10 (U = 1.7 eV on Mn), with Löwdin's projections of the states", "program": "our DFT code", "known_error": "In our tests on eleven compounds of Cr to Ni, VASP's U, which acts on other orbitals than our DFT code's, gave the d states 1 to 9 points more of the valence edge, in one made the lowest empty state another band's, and moved the d states' centre up by up to 0.4 eV and the anion's p down by up to 0.6 in the five where those were compared, while another choice of orbitals often changes a share by 10 to 60% of itself."}, "notes": ["Our DFT code projects the states on free atoms' orbitals, made orthogonal by Löwdin's method, and our own script averages over energy, so counts and shares are approximate.", "A shell's centre is the mean energy of the middle 80% of its filled states, over all its element's atoms, and its marks are the means around their 10% and 90% points. Its count includes its share of the bonds, so a formally empty shell has one too.", "Energies are from the Fermi level, and states are counted down to −12 eV, or −17 for Tl 6s, Tl 6p and Br 4p. A shell may have gaps between its marks, so its centre is a mean and needn't be a level. Weight in a distant band can pull a mark far out, and the centre too.", "The U lowers the filled states of the shell that it acts on and raises the empty ones, so these figures depend on its size.", "Densities of states are of both spins, and are converged to about 5%, except beside narrow peaks and in dips. Those at the Fermi level are averaged over about 0.1 eV, so beside a steep edge they take in its tail.", "The rest of the states lies in shells that aren't named, such as most elements' outer s, or in no orbital, as between the atoms. Most metals' empty p shells aren't projected on, so their neighbours' counts and shares take in part of that weight.", "These states are calculated without spin–orbit coupling, which would split Br 4p and Tl 6p.", "The remaining notes are on the crystal's structure and ground state.", "r²SCAN+U+rVV10 can choose the wrong magnetic order, or give one to a crystal that really has none."], "caution": "The crystal's structure or ground state is in some doubt; see the notes after the results.", "values": {"filled_shells": {"Tl 6s": {"electrons_per_atom": 1.6, "centre_eV": -5.09, "lower_mark_eV": -7.8, "upper_mark_eV": -0.2}, "Tl 6p": {"electrons_per_atom": 1.3, "centre_eV": null, "lower_mark_eV": null, "upper_mark_eV": -2.6}, "Mn 3d": {"electrons_per_atom": 5.2, "centre_eV": -4.36, "lower_mark_eV": -5.2, "upper_mark_eV": -2.3}, "Br 4p": {"electrons_per_atom": 5.5, "centre_eV": -3.16, "lower_mark_eV": -4.9, "upper_mark_eV": -1.6}}, "states_at_the_fermi_level_per_eV_per_atom": 0.26, "mean_states_per_eV_per_atom_in_ranges_from_the_fermi_level": {"−1.5 to 0 eV": 0.27, "−0.3 to 0 eV": 0.18, "0 to 0.3 eV": 0.24, "0 to 1.5 eV": 0.055}, "shares_at_the_fermi_level_percent": {"Br 4p": 58, "Tl 6s": 38, "Mn 3d": 2, "the rest": 2}, "states_at_the_fermi_level_per_eV_per_atom_of_its_element": {"Tl 6s": 1.16, "Tl 6p": 0.007, "Mn 3d": 0.024, "Br 4p": 0.22}}, "structure": {"cell": {"a": 7.952, "c": 18.76}, "sites": [["Tl", "3a", 0, 0, 0], ["Mn", "9e", 0.5, 0, 0], ["Br", "6c", 0, 0, 0.2529], ["Br", "18h", 0.1538, 0.8462, 0.584]], "relaxed_in": "r²SCAN+U+rVV10 (U = 1.7 eV on Mn)", "starting_structure": "a calculated one from the Alexandria database"}, "ground_state": {"method": "r²SCAN+U+rVV10", "program": "our DFT code", "energy_above_hull_meV_per_atom": 52, "magnetic_order": "ferromagnetic", "kind_of_order_is_decided_in_this_method": false}, "notes_on_the_results": {"notes": ["Part of Tl 6p lies far down, among the s bands, which pull its lower mark down to −15.5 eV, and can pull its centre too, which comes out at −6.87 eV, so neither is given as a value.", "Within 1.5 eV of the Fermi level the density of states, per eV and atom and averaged over about 0.1 eV, is highest (0.99) at −1.30 eV. Within 1.5 eV of the Fermi level it is lowest (0.000) at the upper end of that range.", "The remaining notes are on the crystal's structure and ground state.", "The crystal's relaxation began in space group C2/m with 12 atoms in the primitive cell, and ended within 0.03 Å of the higher symmetry of space group R-3m.", "The magnetic order is undecided, since the lowest states are too close to rank with confidence.", "The electrons with a U may settle in several states, and this is the lowest that a search found in this cell.", "The ground state's Fermi level lies about 0.4 eV below a gap of about 2.3 eV, with 1 hole between them for every 12 atoms.", "The crystal comes out as a metal with its U, which suits insulators: a U favours moments, and an order of charges or orbitals that would open a gap can be missed."]}, "run_times": {"this_property": ["Our DFT code, r²SCAN+U+rVV10 single point with density of states (12 atoms, 6×6×6 k-mesh, 10×10×10 k-mesh for the density of states, spin-polarised): 2.7 min on 16 vCPUs (Intel Xeon)."]}}